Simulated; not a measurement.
{"formula": "Nb3WMo", "space_group": "C2/m", "property": "electric field gradients and quadrupole couplings", "method": {"name": "r²SCAN", "program": "dft", "known_error": "In our tests on 74 crystals, 83 quadrupole couplings of various elements lay typically 10% from the measured ones, and within 25% four times in five, though small ones can be far off."}, "notes": ["The gradients are for atoms at rest. Vzz is the tensor's principal value of largest size. A coupling is the size of eQVzz/h, for the isotope's tabulated quadrupole moment Q (Stone, IAEA, INDC(NDS)-0833, 2021). A site's number counts its element's sites in the structure's order.", "Spin–orbit coupling is left out, which can move the gradients at and beside W. In our tests it moved some heavy elements' by next to nothing, and Bi's in Bi₂Se₃ by over half.", "We haven't compared a gradient at W with measurement, so the known error doesn't cover it."], "caution": "Some of these results are doubtful; see the notes after them.", "values": {"sites": {"Nb1": {"Vzz_1e21_V_per_m2": -0.75, "asymmetry": 0.01, "Vzz_axis": "at 61° to its shortest bond (to Mo)", "isotope": "93Nb", "quadrupole_coupling_size_MHz": 5.79, "highest_NQR_line_MHz": 0.965}, "Nb2": {"Vzz_1e21_V_per_m2": -3.51, "asymmetry": 0.71, "Vzz_axis": "at 36° to its shortest bond (to Mo)", "isotope": "93Nb", "quadrupole_coupling_size_MHz": 27.1, "highest_NQR_line_MHz": 4.33}, "Nb3": {"Vzz_1e21_V_per_m2": -0.42, "asymmetry": 0.71, "Vzz_axis": "along c", "isotope": "93Nb", "quadrupole_coupling_size_MHz": 3.25, "highest_NQR_line_MHz": 0.518}, "W": {"Vzz_1e21_V_per_m2": 3.48, "asymmetry": 0.3}, "Mo": {"Vzz_1e21_V_per_m2": 2.29, "asymmetry": 0.69, "isotope": "95Mo", "quadrupole_coupling_size_MHz": 1.22, "highest_NQR_line_MHz": 0.339}}}, "structure": {"cell": {"a": 10.246, "b": 3.223, "c": 10.289, "beta": 90.86}, "sites": [["Nb", "4i", 0.1449, 0, 0.4515], ["Nb", "4i", 0.2485, 0, 0.7494], ["Nb", "4i", 0.3537, 0, 0.0478], ["W", "4i", 0.0487, 0, 0.1534], ["Mo", "4i", 0.4517, 0, 0.347]], "relaxed_in": "r²SCAN", "starting_structure": "a calculated one from the Alexandria database"}, "ground_state": {"method": "r²SCAN", "program": "dft", "energy_above_hull_meV_per_atom": 20, "magnetic_order": "none"}, "notes_on_the_results": {"notes": ["At Nb1, a coarser mesh of k-points changes the gradient by 17%.", "At Nb3, a coarser mesh of k-points changes the gradient by 20%.", "By Löwdin's projections, Nb1's d orbitals hold 4.31 electrons, and dxy + dx²−y² − (dxz + dyz)/2 − dz² is +0.02, with z along the axis of Vzz; Nb2's d orbitals hold 4.33 electrons, and dxy + dx²−y² − (dxz + dyz)/2 − dz² is 0.00, with z along the axis of Vzz; Nb3's d orbitals hold 4.36 electrons, and dxy + dx²−y² − (dxz + dyz)/2 − dz² is +0.02, with z along the axis of Vzz. These counts move charge from anions to cations, so they compare only between sites with like neighbours, and to about 0.03 electron. A positive imbalance makes Vzz more positive, but uneven p orbitals, which aren't counted, often outweigh it.", "At W and Mo, a coarser mesh of k-points may change the gradient by up to a quarter, or by 0.04 × 10²¹ V/m² where it is small.", "The remaining notes are on the crystal's structure and ground state.", "Another structure of this formula, one from OQMD in space group C2/m too but with its atoms arranged differently, lies 16 meV per atom below the crystal."]}, "run_times": {"this_property": ["r²SCAN single point with electric field gradients, 2 runs (10 atoms): 17 s (1,176 k-points) and 31 s (2,400 k-points) on 16 vCPUs (AMD EPYC).", "r²SCAN single point (10 atoms, 576 k-points): 17 s on 16 vCPUs (AMD EPYC).", "Together these used 17 vCPU-minutes."]}}